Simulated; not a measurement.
{"formula": "InSe", "space_group": "C2/m", "property": "lattice thermal conductivity", "of": {"temperature_K": 300}, "method": {"name": "the phonons' Boltzmann equation with three-phonon, four-phonon and isotope scattering, and wave-like tunnelling between branches, on forces from r²SCAN+rVV10", "program": "The DFT code, phono3py 4.13 and FourPhonon 1.3, with our own scripts for the force constants", "known_error": "In our test of r²SCAN+rVV10 near 300 K on 14 crystals of layers or chains, and none of molecules, it was typically a factor of 1.4 from the measured value, and mostly too high."}, "notes": ["The conductivity is a mean over directions, for the perfect lattice as it is at 0 K, whether or not that survives to this temperature.", "The force constants were fitted to the forces in 192 randomly displaced supercells, with Born charges found by perturbation theory with r²SCAN.", "Across weak bonds the value is the least sure: in three layered crystals, other random supercells moved it by 11 to 24%, and the ratio of the best direction to the worst by up to 37%.", "The strongest bonds set the cubic forces' share, which says little of a loosely held atom.", "The carriers' medians are weighted by the heat that each mode carries, and that of the free path needn't be the product of the other two. These medians follow whichever modes still carry the heat, so more scattering can raise them.", "The carriers' speed along a direction is only its part that way, and the figures that name no direction are of the mean.", "Branches are counted from the lowest at each wavevector.", "The phonons' mesh has 3,822 wavevectors, and a listed mode's share of the heat is that of all its equivalent wavevectors together. The modes nearest Γ also stand for the longer waves that the mesh misses, so their shares, and those of the lowest frequencies, depend on the mesh.", "Tunnelling between branches is in the conductivity, and is left out of the shares of the heat and of the medians.", "The grains' walls are taken to scatter every phonon. The values by axis within one grain include tunnelling.", "Wavevectors q are in the reciprocal axes of the conventional cell.", "The remaining notes are on the crystal's structure and ground state.", "A crystal with this formula and space group has been made, but this one began from another, predicted structure, and needn't have the same arrangement of atoms.", "The gap in r²SCAN+rVV10 is typically 20 to 30% too narrow, by our tests."], "caution": "The crystal's structure or ground state is in some doubt; see the notes after the results.", "structure": {"cell": {"a": 11.366, "b": 4.035, "c": 6.113, "beta": 121.91}, "sites": [["In", "4i", 0.1393, 0, 0.0792], ["Se", "4i", 0.1883, 0, 0.6856]], "relaxed_in": "r²SCAN+rVV10", "starting_structure": "a calculated one from the Alexandria database"}, "values": {"conductivity_W_per_m_K": 3.6, "conductivity_by_axis_W_per_m_K": {"a": 4.7, "b": 4.9, "c": 2.1}, "principal_conductivities_W_per_m_K": [1.2, 4.7, 4.9], "isotopically_pure_conductivity_W_per_m_K": 3.6, "conductivity_in_100_nm_grains_W_per_m_K": 2.4, "conductivity_by_axis_within_one_100_nm_grain_W_per_m_K": {"a": 3.1, "b": 3.1, "c": 1.5}, "frequency_below_which_heat_is_carried_in_100_nm_grains_cm-1": {"50%": 42, "90%": 90}, "percent_of_heat_by_the_lowest_three_branches_in_100_nm_grains": 63, "lattice_thermal_diffusivity_mm2_per_s": 2.7, "isochoric_heat_capacity_MJ_per_m3_K": 1.34, "heat_carriers": {"median_free_path_nm": 35, "median_speed_km_per_s": 1.7, "median_lifetime_ps": 21, "percent_of_heat_capacity_that_carries_half_the_heat": 2.0}, "heat_carriers_along_the_best_direction": {"median_speed_km_per_s": 1.5, "median_lifetime_ps": 23, "percent_of_heat_capacity_that_carries_half_the_heat": 1.0}, "heat_carriers_along_the_worst_direction": {"median_speed_km_per_s": 0.88, "median_lifetime_ps": 19, "percent_of_heat_capacity_that_carries_half_the_heat": 0.98}, "frequency_below_which_heat_is_carried_cm-1": {"50%": 32, "90%": 80}, "percent_of_heat_by_frequency_cm-1": {"0 to 20": 26, "20 to 40": 35, "40 to 60": 12, "60 to 80": 16, "80 to 100": 5, "100 to 120": 1, "over 120": 4}, "percent_of_heat_by_branch": {"1": 23, "2": 27, "3": 23, "4": 14, "5": 8, "6": 3, "7 to 12": 2}, "modes_that_carry_the_most_heat": [{"branch": 3, "at": "q = (0, 1/21, 0)", "equivalent_wavevectors": 2, "frequency_cm-1": 13, "speed_km_per_s": 3.3, "lifetime_ps": 310, "percent_of_heat": 2.9}, {"branch": 2, "at": "q = (1/7, 1/21, 0)", "equivalent_wavevectors": 4, "frequency_cm-1": 13, "speed_km_per_s": 2.5, "lifetime_ps": 210, "percent_of_heat": 2.2}, {"branch": 3, "at": "q = (1/7, 0, −1/13)", "equivalent_wavevectors": 2, "frequency_cm-1": 17, "speed_km_per_s": 3.6, "lifetime_ps": 120, "percent_of_heat": 1.6}, {"branch": 2, "at": "q = (1/7, 1/21, −1/13)", "equivalent_wavevectors": 4, "frequency_cm-1": 13, "speed_km_per_s": 2.1, "lifetime_ps": 210, "percent_of_heat": 1.6}, {"branch": 3, "at": "q = (1/7, 1/21, 0)", "equivalent_wavevectors": 4, "frequency_cm-1": 20, "speed_km_per_s": 3.6, "lifetime_ps": 68, "percent_of_heat": 1.5}, {"branch": 3, "at": "q = (1/7, 1/21, −1/13)", "equivalent_wavevectors": 4, "frequency_cm-1": 20, "speed_km_per_s": 3.1, "lifetime_ps": 77, "percent_of_heat": 1.3}, {"branch": 3, "at": "q = (1/7, 0, 0)", "equivalent_wavevectors": 2, "frequency_cm-1": 19, "speed_km_per_s": 3.9, "lifetime_ps": 75, "percent_of_heat": 1.2}, {"branch": 3, "at": "q = (0, 1/21, 1/13)", "equivalent_wavevectors": 4, "frequency_cm-1": 15, "speed_km_per_s": 2.8, "lifetime_ps": 60, "percent_of_heat": 0.8}], "heat_capacity_weighted_anharmonic_linewidth_percent_of_frequency": 2.5, "cubic_forces_at_classical_thermal_displacements_percent_of_harmonic": 19, "four_phonon_percent_of_heat_carrying_phonons_scattering": 13, "tunnelling_percent_of_conductivity": 2}, "measured": ["Measured on InSe (R3m): thermal conductivity 0.76 W/(m K) (along c, 295 K, time-domain thermoreflectance).", "Measured on InSe (γ, R3m): thermal conductivity 8.5 W/(m K) (in the basal plane).", "Measured on InSe (R3m): thermal conductivity 8.5 W/(m K) (in the basal plane, 295 K, beam-offset time-domain thermoreflectance).", "Measured on InSe (γ, R3m): thermal conductivity 0.76 W/(m K) (along c).", "Measured on InSe (γ, R3m): thermal conductivity 1.74 W/(m K) (along c)."], "ground_state": {"method": "r²SCAN+rVV10", "program": "dft", "energy_above_hull_meV_per_atom": 36, "magnetic_order": "none"}, "notes_on_the_results": {"notes": ["The direction of the lowest principal value lies 1° from the normal to a and b.", "The conductivity would be 17% higher without four-phonon scattering, and 4% lower in the relaxation-time approximation.", "Our own correction for the longest sound waves, which phono3py's mesh samples poorly, gives 7% of the conductivity.", "By the fitted force constants, the lowest optical mode at Γ is 52 cm⁻¹, with 85% of its kinetic energy on In and 15% on Se; and the lowest mode of the waves that double the cell, at q = (0, 0, 1/2), is 20 cm⁻¹, moving the atoms mostly along b, with 60% of its kinetic energy on In and 40% on Se. Under 40 cm⁻¹ the fit can be off by tens of cm⁻¹, and can hide a weak instability. A mode can be low because its atoms are heavy, so these shares needn't show which atom is held most loosely.", "A separate calculation of its harmonic spectrum, by frozen waves, found no imaginary mode at its own wavevectors.", "The remaining notes are on the crystal's structure and ground state.", "The crystal lies 36 meV per atom above another structure of this formula, one from the Materials Project in space group R3m."]}, "run_times": {"this_property": ["Drawing of randomly displaced supercells: 1 s on 4 vCPUs (AMD EPYC).", "r²SCAN+rVV10 single point, 102 runs: from 6 s (28 atoms, 8 k-points) to 25 s (32 atoms, 3×3×3 k-mesh) on 16 vCPUs, summing to 17 min.", "r²SCAN+rVV10 single point, 94 runs: from 14 s (16 atoms, 12 k-points) to 28 s (28 atoms, 6 k-points) on 4 vCPUs, summing to 30 min.", "r²SCAN DFPT permittivity and Born charges with their ground state (4 atoms, 135 k-points, 1,512-point k-mesh for the density and further k-points of its own for the field's response): 53 s on 16 vCPUs (AMD EPYC).", "phono3py and FourPhonon, phonon Boltzmann transport with three-phonon scattering and randomly sampled four-phonon processes, after a fit of force constants to given forces (4 atoms, 3,822 three-phonon q-points): 7.4 min on 16 vCPUs (Intel Xeon).", "Together these used 8.7 vCPU-hours."]}}